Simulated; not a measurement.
{"kind": "the pinning of a ferroelectric domain wall by a point defect", "material": "PbTiO₃", "phase": "the tetragonal perovskite (P4mm), whose non-polar parent is cubic", "condition": "a bulk crystal with a and b held at SrTiO₃'s measured lattice constant (doi:10.1007/s002690000103) and c relaxed, as in an epitaxial film", "wall": "180° wall on (100)", "defect": "a vacancy of Pb paired with a vacancy of O, neutral", "site": "at (0, 0, 0) and (−0.5, −0.5, 0) of the non-polar parent's cell", "method": "Plane-wave PAW DFT at 0 K, with no applied field and no zero-point energy, in our DFT code, whose builds are named with the runs below. The main method is r²SCAN+rVV10, on whose forces the structures were relaxed. The periodic cell has 180 sites and two walls, and is 35 Å long. Its vectors are held at the clean cell's, midway through a step. The defect repeats every 7.8 Å along the wall, one to 65 Å², and every energy is for that area. One wall was put at 4 places, 3.9 Å apart. At each, the defect began on its own site, wherever the switching had carried that, and its diffusion wasn't searched. Deep in a domain the defect lies 10.7 Å or more from either wall. Each time DFT relaxed it, the learned potential PET-MAD then relaxed 11 shaken copies, and DFT tried the lowest other forms that it found, and those from the wall's other places, if any. A wall's stated distance leaves out any slide or lean of under a fifth of a step. At its lowest place, the host's moves and any empty site count from a clean cell whose wall lies only about there, which can shift them by 0.1 Å or more. A climbing elastic band joins each place to the next. It began on the clean wall's path, and on another too where PET-MAD found a lower one from other orders of the moving rows. The wall was held flat, so that all the rows of atoms in one plane reverse together, and PET-MAD proposed the band's steps. A wall that moves row by row meets lower barriers. The values in r²SCAN, PBEsol, LDA and HSE06 are single points on the main method's structures, which tend to agree better than separate relaxations would. In one test such points' barriers in the LDA and HSE06 changed by 15 mJ/m² with the cell's length, or about a fifth of a typical 180° wall's. Our DFT code's energies are on a shifted 3×3×1 k-mesh, where the relaxations and the images of the bands had 2×2×1, at a cutoff of 540 eV (510 in HSE06). Its search for lower electronic states was on for each of those points, which were closed shells, without spin.", "numerical_checks": "For 55 cases in AlN, GaN and ZnO, a cell of 1.5 or 2 times the area, with longer columns, changed 54 bindings by 0.012 eV on average (7% of their mean size, and 0.15 eV at most, though some under 0.04 eV rose by half or more), and one by 0.22 eV, or 46% (GaN's N vacancy with a charge of +3, which took another form in the wider cell). But the barrier through the defect, less the clean wall's, fell in 46 of the 47 that have one, on average by about 100% of its mean size, and in nine enough to change its sign. For three defects in PbTiO₃, at 2.25 times the area, those two changes were 27% and 87%. For six at HfO₂'s Pbca wall, at twice the area, they were 7% and 104%, and for a charged vacancy the second changed sign. At another of HfO₂'s (010) walls three bindings fell by 8 to 38%, most for a charged vacancy that had held the wall partway through a step. So barriers, and such bindings, hold only for the cell that is named. Other walls of fluorites, and the niobates, hadn't been compared so. In 16 cases VASP's bindings on the same structures differed by 4% on average. Three times as many shaken copies changed none of 15 defects in AlN, HfO₂ and PbTiO₃ by over 1 meV, but shakes can miss a lower form altogether. Only fluorites can have had such starts, and the method says if they did. ", "series": ["The 180° wall on (100), in PbTiO₃, a bulk crystal with a and b held at SrTiO₃'s measured lattice constant (doi:10.1007/s002690000103) and c relaxed, as in an epitaxial film, with a defect at (0, 0, 0) and (−0.5, −0.5, 0) of the non-polar parent's cell, in a supercell of 180 sites, changing the defect"], "lab_check": "No measured barrier or binding energy was found, nor any directly measured wall energy, so those are unchecked. The check on walls' widths was missed. In the main method PbTiO₃'s 90° wall has a width 2ξ of 3.5 Å, against 10 to 15 Å imaged at room temperature (65 to 77% less), and its energy of 70 mJ/m² is 40% above an estimate from those images (both as quoted in arXiv:cond-mat/0109257). Its 180° wall on SrTiO₃'s lattice goes from −90% to +90% in 1.4 cells, against 2 to 3 (arXiv:2209.01912). BaTiO₃'s 90° wall couldn't be compared, since its unstrained tetragonal phase is unstable at 0 K. PbTiO₃'s c/a is 1.086 in the main method and 1.167 in plain r²SCAN, against 1.064 at room temperature (2 and 10% more; doi:10.1107/S2052520616005114). Fe paired with an oxygen vacancy pins walls more than Nb does, as the hardening of PZT suggests (PMC5458888).", "frame": "The wall lies in the xy plane, with the domain A above it and B below, and a step moves it upwards, so that B grows. From the non-polar parent, A's cations are shifted against its anions towards +x, and B's towards −x, and at a 90° wall both towards +z as well. A row is a line of atoms along x.", "meanings": "The binding energy is how far the lowest of the wall's places lies below the defect deep in the domain that it prefers. It's about zero or negative for a defect that repels the wall. The highest climb is the largest rise from any place to a later one as the wall passes, where steps beyond those calculated are taken to have the clean barrier.", "binding_energy_eV": {"r²SCAN+rVV10": 0.426, "r²SCAN": 0.436, "PBEsol": 0.39, "LDA": 0.443, "HSE06": 0.495}, "energy_deep_in_B_less_that_deep_in_A_eV": {"r²SCAN+rVV10": 0.0, "r²SCAN": 0.001, "PBEsol": 0.0, "LDA": 0.002, "HSE06": 0.002}, "clean_wall's_barrier_eV": {"r²SCAN+rVV10": 0.335, "r²SCAN": 0.349, "PBEsol": 0.336, "LDA": 0.379, "HSE06": 0.417}, "barrier_of_the_step_through_the_defect_upwards_and_downwards_eV": {"r²SCAN+rVV10": [0.092, 0.203], "r²SCAN": [0.097, 0.209], "PBEsol": [0.102, 0.199], "LDA": [0.124, 0.233], "HSE06": [0.131, 0.248]}, "highest_climb_to_pass_the_defect_upwards_and_downwards_eV": {"r²SCAN+rVV10": [0.762, 0.761], "r²SCAN": [0.785, 0.784], "PBEsol": [0.727, 0.726], "LDA": [0.823, 0.822], "HSE06": [0.914, 0.912]}, "agreement": "The methods agree on the sign of the defect's binding energy to the wall, and span 21% of the largest value. The methods agree on the sign of the barrier of the step through the defect, as the mean of its two directions, less the clean wall's, and span 19% of the largest value. The methods agree on the sign of the highest climb to pass the defect, in the harder direction, less the clean wall's barrier, and span 21% of the largest value.", "as_the_wall_passes": {"states": ["defect deep in A", "wall 6.8 Å below the pair's middle", "top of band 1", "wall 2.0 Å below the pair's middle", "top of band 2", "wall 1.0 Å above the pair's middle", "top of band 3", "wall 4.9 Å above the pair's middle", "defect deep in B"], "energies_eV": {"r²SCAN+rVV10": [0.0, -0.006, 0.233, -0.315, -0.224, -0.426, 0.069, -0.053, 0.0], "r²SCAN": [0.0, -0.006, 0.244, -0.324, -0.227, -0.436, 0.076, -0.054, 0.001], "PBEsol": [0.0, -0.005, 0.235, -0.293, -0.191, -0.39, 0.083, -0.051, 0.0], "LDA": [0.0, -0.005, 0.277, -0.333, -0.21, -0.443, 0.093, -0.055, 0.002], "HSE06": [0.0, -0.01, 0.305, -0.379, -0.247, -0.495, 0.103, -0.063, 0.002]}}, "in_r²SCAN+rVV10": {"clean_wall_energy_mJ_per_m2": 177, "single_domain": {"lattice_Å": {"a": 3.905, "c": 4.133}, "tensile_stress_GPa": {"a": 1.4, "c": 0.0}, "change_of_polarisation_as_the_wall_passes_by_Berry_phases_µC_per_cm2": 180.6}, "deep_in_A": {"a vacancy of Pb": {"distances_of_the_nearest_counter_ions_from_the_empty_site_Å": [2.55, 2.6, 2.63, 2.65, 2.8, 2.82]}, "a vacancy of O": {"distances_of_the_nearest_counter_ions_from_the_empty_site_Å": [2.19, 2.41, 2.84, 2.85, 2.88, 4.18]}, "from_the_first_part_to_the_second_Å": [-0.46, 1.94, -1.96], "furthest_move_of_a_host_atom": "Ti, by 0.43 Å"}, "deep_in_B": {"a vacancy of Pb": {"distances_of_the_nearest_counter_ions_from_the_empty_site_Å": [2.55, 2.6, 2.63, 2.65, 2.8, 2.82]}, "a vacancy of O": {"distances_of_the_nearest_counter_ions_from_the_empty_site_Å": [2.19, 2.41, 2.84, 2.85, 2.88, 4.19]}, "from_the_first_part_to_the_second_Å": [0.46, 1.95, -1.95], "furthest_move_of_a_host_atom": "Ti, by 0.43 Å"}, "at_the_lowest_of_the_wall's_places": {"a vacancy of Pb": {"distances_of_the_nearest_counter_ions_from_the_empty_site_Å": [2.62, 2.67, 2.72, 2.83, 2.84, 2.91]}, "a vacancy of O": {"distances_of_the_nearest_counter_ions_from_the_empty_site_Å": [2.2, 2.4, 2.83, 2.87, 2.87, 4.12]}, "from_the_first_part_to_the_second_Å": [0.11, 1.72, -1.92], "furthest_move_of_a_host_atom": "Pb, by 0.39 Å"}}, "from_the_last_filled_level_to_the_first_empty_one_on_the_k-mesh_deep_in_A_deep_in_B_and_at_the_lowest_place_eV": {"r²SCAN+rVV10": [2.47, 2.47, 2.44], "HSE06": [3.35, 3.35, 3.33], "with_the_walls_and_no_defect": {"r²SCAN+rVV10": 2.45, "HSE06": 3.34}}, "structure_in_r²SCAN+rVV10": {"about": "The atoms within 3.9 Å of the first-named part of the defect at the lowest of the wall's places, in Å from it.", "atoms": ["O 1.912 1.783 -0.064", "O -0.075 1.778 1.990", "O -2.110 1.715 -0.029", "O -2.010 -0.174 -1.988", "O 2.014 -0.217 1.991", "O 0.057 -2.137 -1.967", "O 2.129 -0.177 -1.991", "O -0.042 -2.208 1.941", "O -2.219 -0.212 1.962", "O -2.161 -2.189 0.025", "O 2.063 -2.284 -0.023", "Ti -1.825 1.748 1.901", "Ti 1.831 -2.020 -1.891", "Ti 2.176 1.740 1.870", "Ti -1.809 -2.128 1.947", "Ti 2.305 1.787 -1.885", "Ti -2.292 1.797 -1.906", "Ti -2.149 -2.064 -1.913", "Ti 2.165 -2.074 1.927", "Pb 0.263 3.800 0.054", "Pb -3.881 -0.225 0.198"]}, "notes_on_the_results": {"doubts": ["Deep in A the defect shifted 1 of the rows beside it by over a third of a reversal.", "Deep in B the defect shifted 1 of the rows beside it by over a third of a reversal."]}, "run_times": ["r²SCAN+rVV10 relaxation of the unit cell in our DFT code, with starts or steps proposed by the learned potential PET-MAD, and its Berry phases, 2 runs (5 atoms): 31 to 37 s each on 8 vCPUs (AMD EPYC).", "r²SCAN+rVV10 relaxations and elastic bands of a clean wall in our DFT code, with starts or steps proposed by the learned potential PET-MAD (45 atoms): 1,074 s on 8 vCPUs (AMD EPYC).", "r²SCAN+rVV10 single points in our DFT code, with a search for lower electronic states (45 atoms): 263 s on 8 vCPUs (AMD EPYC).", "r²SCAN+rVV10 relaxations and elastic bands of the clean wall in the defect's cell, in our DFT code, with starts or steps proposed by the learned potential PET-MAD (180 atoms): 1,959 s on 16 vCPUs (AMD EPYC).", "r²SCAN+rVV10 relaxations of the defect with the wall at one place, in our DFT code, with starts or steps proposed by the learned potential PET-MAD, 6 runs (178 atoms): 270 to 713 s each on 16 vCPUs (AMD EPYC, Intel Xeon).", "r²SCAN+rVV10 relaxations in our DFT code, where the defect's forms at the wall's places differed, from each other's: 11 s on 16 vCPUs (AMD EPYC).", "r²SCAN+rVV10 elastic bands of one step of the wall, in our DFT code, with starts or steps proposed by the learned potential PET-MAD, 3 runs (178 atoms): 858 to 1,437 s each on 16 vCPUs (AMD EPYC, Intel Xeon).", "r²SCAN+rVV10 single points in our DFT code, with a search for lower electronic states, 2 runs (178 to 180 atoms): 2,057 to 3,958 s each on 16 vCPUs (AMD EPYC, Intel Xeon 6975P-C).", "r²SCAN single points in our DFT code, with a search for lower electronic states, 2 runs (178 to 180 atoms): 1,977 to 3,518 s each on 16 vCPUs (AMD EPYC, Intel Xeon 6975P-C).", "PBEsol single points in our DFT code, with a search for lower electronic states, 2 runs (178 to 180 atoms): 1,102 to 1,201 s each on 16 vCPUs (Intel Xeon, Intel Xeon 6975P-C).", "LDA single points in our DFT code, with a search for lower electronic states, 2 runs (178 to 180 atoms): 327 to 1,392 s each on 16 vCPUs (AMD EPYC, Intel Xeon Platinum 8488C).", "HSE06 single points in our DFT code, with a search for lower electronic states, 2 runs (178 to 180 atoms): 246 to 432 s each on one H100."]}